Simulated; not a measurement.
{"formula": "KEuPO4", "space_group": "Pnma", "property": "band gap and magnetic moments under pressure", "method": {"name": "r²SCAN, from cells of slightly less and more volume with the shape and atoms relaxed, at 0 K", "program": "dft", "known_error": "In our tests of r²SCAN on nine mostly stiff crystals without moments, the gap's dE/d ln V was on average 1.0 eV from the measured one and its dE/dP 7 meV per GPa, though a soft crystal's error per GPa can be many times that, and those tests say nothing of a magnet's slopes."}, "notes": ["The remaining notes are on the crystal's structure and ground state.", "r²SCAN can make the volume of a compound of divalent Eu 5% too small.", "r²SCAN puts europium's filled 4f states too high, so the real gap may be much wider than r²SCAN's.", "r²SCAN can choose the wrong magnetic order, or give one to a crystal that really has none."], "caution": "The crystal's structure or ground state is in some doubt; see the notes after the results.", "values": {"gap_slope_with_pressure_meV_per_GPa": 15.1, "gap_slope_with_log_volume_eV": -1.06, "least_direct_gap_slope_with_log_volume_eV": -1.06, "log_moment_slope_with_log_volume": 0.01, "hydrostatic_bulk_modulus_GPa": 70.2}, "structure": {"cell": {"a": 7.335, "b": 5.539, "c": 9.638}, "sites": [["K", "4c", 0.1564, 0.25, 0.0845], ["Eu", "4c", -0.0024, 0.25, 0.6954], ["P", "4c", 0.2274, 0.25, 0.4167], ["O", "4c", 0.0175, 0.25, 0.4236], ["O", "4c", 0.306, 0.25, 0.5661], ["O", "8d", 0.2078, 0.5212, 0.8393]], "relaxed_in": "r²SCAN", "starting_structure": "a calculated one from the Materials Project"}, "ground_state": {"method": "r²SCAN", "program": "dft", "energy_above_hull_meV_per_atom": 0, "band_gap_eV": 1.24, "magnetic_order": "ferromagnetic", "kind_of_order_is_decided_in_this_method": false}, "notes_on_the_results": {"notes": ["With 2% less and more volume (steps of 0.02 in ln V), and the shape and atoms relaxed, in the same magnetic order, the pressure changes by +1.48 and −1.32 GPa, which is a bulk modulus of 70.2 GPa. Each 1% of volume changes a by 0.33%, b by 0.34% and c by 0.33%.", "The r²SCAN gap changes by +21 meV when squeezed and by −22 meV when stretched, so dE/d ln V is −1.06 eV and dE/dP is 15.1 meV per GPa.", "The gap stays direct, so the least direct gap has nearly the same slope.", "The integral of the spin density's size, which is 1.01 μB per atom, changes by −0.02% when squeezed and by +0.02% when stretched, so d ln m/d ln V is 0.01. The net moment doesn't change.", "The remaining notes are on the crystal's structure and ground state.", "Going by its formulas, the lowest mixture of competing phases holds more trivalent Eu than the crystal does. r²SCAN binds that ion too weakly, and so puts the crystal too low against that mixture.", "The magnetic order is undecided, since the lowest states are too close to rank with confidence.", "The gap depends on the order: in r²SCAN and on the same k-points, another state, with opposed spins and no net moment, has a gap that is 0.17 eV wider."]}, "run_times": {"this_property": ["r²SCAN relaxation in a fixed cell, 8 runs (28 atoms, 96 k-points, spin-polarised): from 42 s (2 steps) to 63 s (5 steps) on 16 vCPUs (AMD EPYC), summing to 6.9 min.", "r²SCAN single point with band energies, 3 runs (28 atoms, 96 k-points, spin-polarised): from 29 s (bands at 29 k-points) to 35 s (bands at 28 k-points) on 16 vCPUs (AMD EPYC), summing to 97 s.", "Together these used 2.3 vCPU-hours."]}}